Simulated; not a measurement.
{"formula": "LaAg(CO3)2", "space_group": "C2/c", "property": "large polarons", "method": {"name": "r²SCAN, by Fröhlich's model and Feynman's solution of it, from the band masses, the Born charges and the vibrations at Γ", "program": "dft", "known_error": "In our tests on six simple semiconductors and halides, the electrons' coupling lay within 20% of the value that follows from measurements in five (listed by Devreese, arXiv:cond-mat/0004497) and was half of it in CuCl (whose measured phonon we took from memory), and holes, edges of d or f bands and compounds of Pb, Bi or Po weren't tested."}, "notes": ["Masses are in electron masses, at the polar phonons' energy from each band edge, and α is the Fröhlich coupling. The model leaves out short-range forces, which can trap a carrier whatever its α.", "Here k is in the reciprocal vectors of the cell that is given.", "The remaining notes are on the crystal's structure and ground state.", "r²SCAN puts Cu's and Ag's filled d levels too high, so such a compound's gap is typically 0.8 to 1.5 eV too narrow, and can close."], "values": {"electron_frohlich_coupling": 3.71, "electron_polaron_binding_meV": 175, "electron_polaron_mass_m_e": 2.0, "hole_frohlich_coupling": 14.4, "hole_polaron_binding_meV": null, "hole_polaron_mass_m_e": null, "mean_longitudinal_polar_phonon_meV": 45}, "structure": {"cell": {"a": 10.209, "b": 8.422, "c": 7.611, "beta": 122.92}, "sites": [["Ag", "4e", 0, 0.0685, 0.25], ["La", "4e", 0, 0.5995, 0.25], ["C", "8f", 0.2433, 0.3719, 0.2931], ["O", "8f", 0.1013, 0.3781, 0.1309], ["O", "8f", 0.151, 0.1992, 0.7146], ["O", "8f", 0.2312, 0.0546, 0.5424]], "relaxed_in": "r²SCAN", "starting_structure": "a calculated one from the Alexandria database"}, "ground_state": {"method": "r²SCAN", "program": "dft", "energy_above_hull_meV_per_atom": 34, "magnetic_order": "none"}, "notes_on_the_results": {"notes": ["ε∞ is 3.10 and ε₀ is 9.18, and 1/ε∞ − 1/ε₀, as a mean over directions, is 0.214. The longitudinal polar modes that screen most lie between 16 and 193 meV. One mean stands for them only roughly.", "Electrons, at Γ: the conductivity mass is 0.83, and α uses ⟨√m⟩² = 0.84. Summed over the polar modes, α is 3.71, and with a mean phonon of 45 meV the length √(ħ/2mω) is 10.1 Å. The polaron is bound by 175 meV, and its mass is 2.0.", "Holes, at the zone-boundary point k = (0.5, 0.5, 0): the conductivity mass is 11, and α uses ⟨√m⟩² = 12, over 2 bands. Summed over the polar modes, α is 14.41, and with a mean phonon of 44 meV the length √(ħ/2mω) is 2.7 Å. The polaron is bound by 1100 meV, and its mass is 16000. With the band's anisotropy, the coupling adds to the polaron's mass, to first order, as α = 20.86 would in a round band. The bands' mixing, which is left out, would make the polaron heavier. By direction and band, the masses run from about 1.8 to 130 or more, so one mass stands for them only roughly. The polaron's binding and mass count as no value, since so strongly coupled a carrier may well trap itself and hop, which a large polaron's model doesn't describe. Many carriers would lie further from the edge than the band was followed, so the conductivity mass and the polaron's mass are rough. At Γ the valence bands are within 0.03 eV of this edge, which a parabola with that conductivity mass wouldn't be, so the holes' values are rough.", "Each band within 0.12 eV of an edge is calculated out to 0.4 Å⁻¹ from it, and interpolated smoothly between the calculated directions. The conductivity mass is from the carriers' mean squared speed in those bands, by Boltzmann's weights. Their kT is set to two fifths of the phonons' energy, so that a parabolic band's current would be carried at that energy.", "For the coupling and the range of masses, a band is taken as a parabola in each direction, which understates α and the polaron's mass where it flattens further out. Where it doesn't reach the phonons' energy, the parabola is fitted where it comes nearest to that, and is rough. In the coupling, a split-off band counts by its Boltzmann factor at 300 K, or is left out if it's over 0.04 eV away and flat in some direction. A polaron's mass is the conductivity mass times the factor that Feynman's whole solution gives for the ellipsoid that best fits its band."]}, "run_times": {"this_property": ["r²SCAN DFPT Γ-point phonons, permittivity and Born charges with their ground state (20 atoms, 36 k-points, further k-points of its own for the field's response): 42 s on 16 vCPUs (AMD EPYC).", "r²SCAN single point with band energies, 2 runs (20 atoms, 36 k-points): 15 s (bands at 105 k-points) and 16 s (bands at 189 k-points) on 16 vCPUs (AMD EPYC).", "Together these used 19 vCPU-minutes."]}}